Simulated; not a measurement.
{"formula": "ScHf7", "space_group": "Immm", "property": "Bader charges", "method": {"name": "r²SCAN, with Bader's analysis of the density", "program": "our DFT code", "known_error": "In our tests on over 100 crystals, our DFT code's and VASP's mean charges of an element differed by 0.01 e in the median, and by about 0.3 e at most, in perchlorates, where our DFT code's match a calculation with all the electrons."}, "notes": ["Sites are numbered by element in the order of the structure's list, and are given only where an element's atoms differ by 0.05 e or more.", "A Bader charge is not an oxidation state: in a salt it's usually smaller, and in an alloy it also counts how the atoms share the space.", "Our own script averages the atoms' charges, and gives any maximum of the density on a bond between two like atoms of a non-metal or metalloid to those atoms.", "Electrons between the atoms, as in an electride, count as an atom's unless the density has a maximum there.", "The values leave out spin–orbit coupling."], "values": {"mean_charges_e": {"Sc": 1.35, "Hf": -0.19}, "charges_of_unlike_sites_e": {"Hf1": 0.35, "Hf2": -0.82, "Hf3": -0.01}, "mean_basin_volumes_Å3": {"Sc": 13.6, "Hf": 24.0}}, "structure": {"cell": {"a": 3.123, "b": 9.794, "c": 11.865}, "sites": [["Sc", "2a", 0, 0, 0], ["Hf", "2d", 0.5, 0, 0.5], ["Hf", "4j", 0.5, 0, 0.2473], ["Hf", "8l", 0, 0.2301, 0.369]], "relaxed_in": "r²SCAN", "starting_structure": "a calculated one from the Alexandria database"}, "ground_state": {"method": "r²SCAN", "program": "our DFT code", "energy_above_hull_meV_per_atom": 25, "magnetic_order": "none"}, "run_times": {"this_property": ["Our DFT code, r²SCAN single point with Bader charges (8 atoms, 576 k-points): 2.1 min on 4 vCPUs (Intel Xeon)."]}}